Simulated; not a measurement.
{"formula": "CaFeInO4", "space_group": "Cmcm", "property": "orbital make-up of the electronic states", "method": {"name": "r²SCAN+U (U = 2.5 eV on Fe), with Löwdin's projections of the states", "program": "our DFT code", "known_error": "In our tests on eleven compounds of Cr to Ni, VASP's U, which acts on other orbitals than our DFT code's, gave the d states 1 to 9 points more of the valence edge, in one made the lowest empty state another band's, and moved the d states' centre up by up to 0.4 eV and the anion's p down by up to 0.6 in the five where those were compared, while another choice of orbitals often changes a share by 10 to 60% of itself."}, "notes": ["Our DFT code projects the states on free atoms' orbitals, made orthogonal by Löwdin's method, and our own script averages over energy, so counts and shares are approximate.", "A shell's centre is the mean energy of the middle 80% of its filled states, over all its element's atoms, and its marks are the means around their 10% and 90% points. Its count includes its share of the bonds, so a formally empty shell has one too.", "What a shell has below the lowest energy that is counted, as in the 2s bands of N, O and F, is left out, so its count can be short.", "Energies are from the valence-band top, and states are counted down to −12 eV, or −17 for In 5s. A shell may have gaps between its marks, so its centre is a mean and needn't be a level. Weight in a distant band can pull a mark far out, and the centre too.", "The U lowers the filled states of the shell that it acts on and raises the empty ones, so these figures depend on its size.", "The shares of the highest filled and the lowest empty state are means over any states that are degenerate with them. Those within 0.3 eV can differ, since a flatter band nearby can outweigh that state.", "The empty d shell of Ca is projected on for the shares, and not for the counts.", "The d shell of Ca is wide enough to take in part of the neighbours' states, so its weight in the filled states can be too high.", "These states are calculated without spin–orbit coupling, which would split In 5p.", "The remaining notes are on the crystal's structure and ground state.", "In our tests on oxides, the gap in r²SCAN with a U missed measured ones by 0.5 eV on average, and was about as often too wide as too narrow.", "r²SCAN+U can choose the wrong magnetic order, or give one to a crystal that really has none."], "caution": "Some of these results are doubtful; see the notes after them.", "structure": {"cell": {"a": 6.122, "b": 9.593, "c": 6.683}, "sites": [["Ca", "4a", 0, 0, 0], ["Fe", "4c", 0, 0.3526, 0.25], ["In", "4c", 0, 0.6561, 0.25], ["O", "8f", 0, 0.2432, 0.0185], ["O", "8g", 0.2291, 0.4898, 0.25]], "relaxed_in": "r²SCAN+U (U = 2.5 eV on Fe)", "starting_structure": "a calculated one from the Alexandria database"}, "values": {"filled_shells": {"Fe 3d": {"electrons_per_atom": 5.7, "centre_eV": -5.08, "lower_mark_eV": -6.3, "upper_mark_eV": -1.3}, "In 5s": {"electrons_per_atom": 0.6, "centre_eV": -4.73, "lower_mark_eV": -6.3, "upper_mark_eV": -3.3}, "In 5p": {"electrons_per_atom": 0.8, "centre_eV": -3.02, "lower_mark_eV": -4.6, "upper_mark_eV": -1.6}, "O 2p": {"electrons_per_atom": 5.1, "centre_eV": -2.09, "lower_mark_eV": -4.3, "upper_mark_eV": -0.6}}, "shares_within_0.3_eV_of_the_valence_band_top_percent": {"O 2p": 85, "Fe 3d": 11, "Ca 3d": 1, "the rest": 2}, "shares_within_0.3_eV_of_the_conduction_band_bottom_percent": {"In 5s": 25, "O 2p": 13, "Fe 3d": 12, "In 5p": 4, "Ca 3d": 1, "the rest": 46}, "shares_of_the_highest_filled_state_percent": {"O 2p": 87, "Fe 3d": 11, "the rest": 2}, "shares_of_the_lowest_empty_state_percent": {"In 5s": 26, "O 2p": 12, "Fe 3d": 6, "In 5p": 3, "Ca 3d": 1, "the rest": 53}}, "ground_state": {"method": "r²SCAN+U", "program": "our DFT code", "energy_above_hull_meV_per_atom": 128, "magnetic_order": "antiferromagnetic"}, "notes_on_the_results": {"notes": ["The rest of the states lies in shells that aren't named, such as most elements' outer s, or in no orbital, as between the atoms. At the conduction-band bottom it is so large that the named shells are a poor description. Most metals' empty p shells aren't projected on, so their neighbours' counts and shares take in part of that weight."]}, "run_times": {"this_property": ["Our DFT code, r²SCAN+U single point with density of states, 2 runs (28 atoms, 75 k-points, 605-point k-mesh for the density of states, spin-polarised): 1.9 to 2.2 min each on 16 vCPUs (AMD EPYC).", "Of these, the runs added for the analysis of the shells (methods run: r²SCAN+U) used 36 vCPU-minutes.", "Of these, the runs added for the analysis of the band edges (methods run: r²SCAN+U) used 30 vCPU-minutes.", "A calculation may also rest on runs that weren't added for it."]}}